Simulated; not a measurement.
{"layers_of": "F", "formula": "F", "series": "Only the coverage changes.", "face": "CoSi₂(111)", "about": "Part of a network of reactions for the thermal atomic layer deposition of CoSi2 on itself. The slab was cut from the crystal at rev-vdW-DF2's lattice (a = 5.349 Å), and is 10.7 Å thick, with its lowest 50% of atoms held and Si outermost. In rev-vdW-DF2 it had the lowest surface energy of 18 endings of 9 low-index faces that aren't polar, each in its smallest cell, at chemical potentials midway between those of the film's equilibria with its two neighbouring solids. In rev-vdW-DF2's tests of this slab with Cl, CO and an adatom, a finer k-mesh than the energies' moved an energy of adsorption by up to 0.02 eV (1.6%), a wider cell (where the site was the same) by 0.01 eV (1.2%), and more held layers by 0.09 eV (7.5%), where the percentages are of those energies' mean size.", "method": "Plane-wave PAW DFT in our DFT code. rev-vdW-DF2 made the structures and vibrations, from starts that learned potentials proposed, and r²SCAN+rVV10, optB88-vdW and RPBE are single points on those structures. optB88-vdW is close kin to rev-vdW-DF2, so their agreement shows little. RPBE has no dispersion, so it binds large fragments too weakly, to the slab and to each other. A star marks what is adsorbed. Energies are electronic, with no zero-point energy unless they say so. PET-MAD ran with D3 dispersion. The slab is Co36Si72, with its lowest 54 atoms held, in a cell of 1.12 nm² by 27.5 Å, with a dipole correction. Its k-mesh is 2×2 shifted for structures and 3×3 shifted for energies, which are extrapolated from a Gaussian smearing of 0.2 eV. Each energy had a search for lower electronic states. rev-vdW-DF2's also tested for a magnet, and the other methods have spin only where it found one. Each layer is the lowest that was found with every copy whole and touching the slab, and with no atom of the slab over about 1.8 Å from its site. It has to repeat with the cell, so an order that doesn't fit is missed. Copies may not come within bonding distance, of about 1.25 single bonds, except by metal, Si or B atoms, or as bare P. Nothing here tests a layer against breaking up, or against a compound of the film.", "known_errors": ["Against 9 binding energies of H, O and small molecules on Ru, Rh and Ir, derived from measurements, the mean absolute error was 0.33 eV (29% of the mean size) in rev-vdW-DF2, 0.49 (43%) in r²SCAN+rVV10, 0.33 (29%) in optB88-vdW and 0.29 (25%) in RPBE. In rev-vdW-DF2, all of them were too strong. RPBE's error is mostly that of NH₃ and two alkanes, which it binds too weakly or not at all. In rev-vdW-DF2, 7 differences between them of over 0.2 eV (0.61 on average) were 25% off, and 100% had the right sign. So rev-vdW-DF2 missed our pass mark (0.2 eV and 25%, with differences under 50% off and 85% right in sign). Trends between faces are barely tested. No measured case had a halogen, a precursor or a large ligand, or was on Mo or a compound.", "Against the 7 densest layers seen in vacuum on Ru and Rh, the mean absolute error was 0.10 of a layer (17% of the mean size) in rev-vdW-DF2, 0.14 (23%) in r²SCAN+rVV10, 0.10 (17%) in optB88-vdW and 0.08 (14%) in RPBE. Ours end where one more molecule binds by under 30 kT, partly at assumed temperatures, and Cl's and Br's were 56% and 31% too dense in rev-vdW-DF2, though slow sticking may limit the measured ones. Against 2 measured falls of binding with coverage on Ru, the mean absolute error was 0.18 eV (41% of the mean size) in rev-vdW-DF2, 0.15 (34%) in r²SCAN+rVV10, 0.18 (40%) in optB88-vdW and 0.07 (16%) in RPBE. So rev-vdW-DF2 met our pass mark (20% in the layers, and 0.2 eV and 50% in the falls). No measured case was of a large ligand, or on Mo or a compound.", "For 42 random fragments and faces, a search twice as long from another seed differed by 0.010 eV a copy on average over 216 counts (4% of their mean change with coverage), and 0.24 at worst, where no atom of the slab had moved by over 0.8 Å. Where one had, it was 0.037 eV a copy on average over 69 counts (11% of their mean change with coverage), and 0.23 at worst.", "In 54 random cases with no spin in the narrower cells, VASP's r²SCAN+rVV10 gave the changes in a copy's mean energy with coverage within 0.011 eV of this program's on average (2.4% of their mean size), and 0.05 eV at worst."], "search": "At each count the learned potential PET-MAD began 64 to 96 relaxations, of ordered and random arrangements and of changes to the lowest. Another learned potential also ranked the lowest, with short anneals. DFT relaxed up to 4 of each count, and a lower one may exist.", "reaction": "½ F2(g) → F*", "how_to_read": "A further copy's energy is the mean for those added since the row before. Structures have z from the clean slab's highest atom. Only the last listed copy vibrates, with everything else still, and it needn't be a typical one.", "clean_face_in_rev-vdW-DF2": {"sides_Å": [[11.35, 0.0], [-5.67, 9.83]], "repeats_of_its_smallest_cell": 9, "work_function_eV": 5.15, "highest_atoms_Å": "Si 0.03 2.17 -1.44; Si -1.86 5.44 -1.44; Si -3.75 8.72 -1.44; Si 3.81 2.17 -1.44; Si 1.92 5.44 -1.44; Si 0.03 8.72 -1.44; Si 7.59 2.17 -1.44; Si 5.70 5.44 -1.44; Si 3.81 8.72 -1.44; Co 1.92 1.08 -0.68; Co 0.03 4.35 -0.68; Co -1.86 7.63 -0.68; Co 5.70 1.08 -0.68; Co 3.81 4.35 -0.68; Co 1.92 7.63 -0.68; Co 9.48 1.08 -0.68; Co 7.59 4.35 -0.68; Co 5.70 7.63 -0.68; Si 11.37 -0.01 0.00; Si 9.48 3.26 0.00; Si 7.59 6.54 0.00; Si 3.80 -0.01 0.00; Si 1.91 3.26 0.00; Si 0.02 6.54 0.00; Si 7.59 -0.01 0.00; Si 5.70 3.26 0.00; Si 3.80 6.54 0.00"}, "layers": [{"copies": 1, "per_nm²": 0.9, "each_further_copy_eV": {"rev-vdW-DF2": -3.8, "r²SCAN+rVV10": -4.02, "optB88-vdW": -3.85, "RPBE": -3.55, "range": "0.47 eV, 12% of their mean size (0.22 eV without RPBE)", "signs": "agree"}, "in_rev-vdW-DF2": {"copies_by_their_bonds": {"F to 1 Si": 1}, "bonds_to_the_slab_Å": {"F–Si": "1.63"}, "mean_bader_charge_e": -0.86, "work_function_eV": 5.37, "largest_move_of_a_slab_atom_Å": 0.07, "the_last_copy's_wavenumbers_cm-1": "117 118 609", "structure_Å": "F -1.87 9.81 1.70"}}, {"copies": 4, "per_nm²": 3.6, "each_further_copy_eV": {"rev-vdW-DF2": -3.89, "r²SCAN+rVV10": -4.16, "optB88-vdW": -3.94, "RPBE": -3.63, "range": "0.53 eV, 14% of their mean size (0.27 eV without RPBE)", "signs": "agree"}, "mean_of_all_copies_eV": {"rev-vdW-DF2": -3.87, "r²SCAN+rVV10": -4.12, "optB88-vdW": -3.91, "RPBE": -3.61}, "in_rev-vdW-DF2": {"copies_by_their_bonds": {"F to 1 Si": 4}, "bonds_to_the_slab_Å": {"F–Si": "1.62"}, "to_the_nearest_other_copy_Å": "3.61 to 3.82", "mean_bader_charge_e": -0.85, "work_function_eV": 5.9, "largest_move_of_a_slab_atom_Å": 0.19, "the_last_copy's_wavenumbers_cm-1": "113 116 622", "structure_Å": "F 5.64 9.89 1.59; F -1.88 3.16 1.62; F 1.94 9.89 1.59; F 3.79 0.02 1.62"}}, {"copies": 6, "per_nm²": 5.4, "each_further_copy_eV": {"rev-vdW-DF2": -3.98, "r²SCAN+rVV10": -4.23, "optB88-vdW": -4.04, "RPBE": -3.72, "range": "0.51 eV, 13% of their mean size (0.25 eV without RPBE)", "signs": "agree"}, "mean_of_all_copies_eV": {"rev-vdW-DF2": -3.9, "r²SCAN+rVV10": -4.16, "optB88-vdW": -3.95, "RPBE": -3.65}, "in_rev-vdW-DF2": {"copies_by_their_bonds": {"F to 1 Si": 6}, "bonds_to_the_slab_Å": {"F–Si": "1.61 to 1.62"}, "to_the_nearest_other_copy_Å": "3.69", "mean_bader_charge_e": -0.84, "work_function_eV": 6.27, "largest_move_of_a_slab_atom_Å": 0.17, "the_last_copy's_wavenumbers_cm-1": "113 121 634", "structure_Å": "F 5.62 9.79 1.58; F -1.95 3.24 1.58; F 1.93 9.84 1.59; F 7.51 6.51 1.58; F 3.82 6.57 1.59; F 5.71 3.29 1.59"}}, {"copies": 9, "per_nm²": 8.1, "mean_of_all_copies_eV": {"rev-vdW-DF2": -3.99, "r²SCAN+rVV10": -4.28, "optB88-vdW": -4.01, "RPBE": -3.74}, "in_rev-vdW-DF2": {"copies_by_their_bonds": {"F to 1 Si": 9}, "bonds_to_the_slab_Å": {"F–Si": "1.60"}, "to_the_nearest_other_copy_Å": "3.78", "mean_bader_charge_e": -0.84, "work_function_eV": 7.0, "largest_move_of_a_slab_atom_Å": 0.94, "the_last_copy's_wavenumbers_cm-1": "127 130 655", "structure_Å": "F 6.40 3.66 1.53; F 0.72 0.39 1.53; F -3.06 6.94 1.53; F 2.62 3.66 1.53; F 0.72 6.94 1.53; F 4.51 6.94 1.53; F 4.51 0.39 1.53; F 8.29 0.39 1.53; F -1.17 3.66 1.53"}}, {"copies": 10, "per_nm²": 9.0, "mean_of_all_copies_eV": {"rev-vdW-DF2": -3.91, "r²SCAN+rVV10": -4.2, "optB88-vdW": -3.94, "RPBE": -3.65}, "in_rev-vdW-DF2": {"copies_by_their_bonds": {"F to 1 Si": 9, "F to 1 Co and 1 Si": 1}, "bonds_to_the_slab_Å": {"F–Co": "2.21", "F–Si": "1.60 to 1.67"}, "to_the_nearest_other_copy_Å": "2.48 to 3.75", "mean_bader_charge_e": -0.84, "work_function_eV": 6.95, "largest_move_of_a_slab_atom_Å": 1.26, "the_last_copy_is_bonded": "F to 1 Si", "the_last_copy's_wavenumbers_cm-1": "144 205 668", "structure_Å": "F 4.43 0.35 1.52; F -1.19 3.61 1.53; F 0.71 6.94 1.52; F 4.48 7.05 1.52; F 0.71 0.39 1.52; F -3.01 7.06 1.52; F 2.61 3.63 1.53; F 6.42 2.63 0.94; F 2.63 10.23 1.50; F 6.44 4.95 1.81"}}, {"copies": 11, "per_nm²": 9.9, "mean_of_all_copies_eV": {"rev-vdW-DF2": -3.85, "r²SCAN+rVV10": -4.13, "optB88-vdW": -3.89, "RPBE": -3.57}, "in_rev-vdW-DF2": {"copies_by_their_bonds": {"F to 1 Si": 9, "F to 1 Co and 1 Si": 2}, "bonds_to_the_slab_Å": {"F–Co": "2.20", "F–Si": "1.60 to 1.67"}, "to_the_nearest_other_copy_Å": "2.48 to 3.71", "mean_bader_charge_e": -0.84, "work_function_eV": 6.9, "largest_move_of_a_slab_atom_Å": 1.26, "the_last_copy_is_bonded": "F to 1 Co and 1 Si", "the_last_copy's_wavenumbers_cm-1": "170 274 536", "structure_Å": "F 8.83 3.58 1.51; F -0.75 7.02 1.52; F 1.16 4.94 1.80; F 1.18 2.63 0.91; F 10.59 0.50 1.49; F 6.82 8.22 1.79; F 6.88 0.39 1.51; F 4.97 3.64 1.51; F 3.17 0.44 1.50; F 3.12 7.00 1.51; F 6.86 5.89 0.95"}}, {"copies": 13, "per_nm²": 11.7, "mean_of_all_copies_eV": {"rev-vdW-DF2": -3.78, "r²SCAN+rVV10": -4.04, "optB88-vdW": -3.84, "RPBE": -3.49}, "in_rev-vdW-DF2": {"copies_by_their_bonds": {"F to 1 Si": 10, "F to 1 Co and 1 Si": 3}, "bonds_to_the_slab_Å": {"F–Co": "2.12 to 2.20", "F–Si": "1.59 to 1.68"}, "to_the_nearest_other_copy_Å": "2.46 to 3.08", "mean_bader_charge_e": -0.83, "work_function_eV": 6.96, "largest_move_of_a_slab_atom_Å": 1.45, "the_last_copy_is_bonded": "F to 1 Co and 1 Si", "the_last_copy's_wavenumbers_cm-1": "217 290 532", "structure_Å": "F -1.14 2.74 1.91; F 3.83 3.03 1.80; F 3.04 0.29 1.50; F 10.83 0.10 1.49; F 8.51 4.28 0.95; F 5.83 4.22 1.01; F 3.17 7.05 1.49; F -0.72 7.05 1.51; F 7.74 2.30 2.25; F 6.86 7.08 1.54; F 6.69 0.06 1.52; F 1.24 4.87 1.79; F 1.26 2.57 0.81"}}, {"copies": 15, "per_nm²": 13.5, "mean_of_all_copies_eV": {"rev-vdW-DF2": -3.77, "r²SCAN+rVV10": -4.0, "optB88-vdW": -3.85, "RPBE": -3.48}, "in_rev-vdW-DF2": {"copies_by_their_bonds": {"F to 1 Si": 12, "F to 1 Co and 1 Si": 3}, "bonds_to_the_slab_Å": {"F–Co": "2.09 to 2.19", "F–Si": "1.59 to 1.67"}, "to_the_nearest_other_copy_Å": "2.43 to 2.85", "mean_bader_charge_e": -0.83, "work_function_eV": 6.94, "largest_move_of_a_slab_atom_Å": 1.43, "the_last_copy_is_bonded": "F to 1 Si", "the_last_copy's_wavenumbers_cm-1": "179 217 624", "structure_Å": "F -1.96 9.87 1.61; F 2.12 2.99 1.55; F 0.12 1.22 2.05; F 5.92 1.98 1.32; F 5.46 8.71 1.29; F 7.15 6.86 1.39; F 4.69 4.06 1.20; F -2.20 5.57 2.06; F 1.99 9.60 1.57; F -0.89 3.58 1.00; F 0.04 7.92 2.17; F 3.68 6.52 1.51; F 6.63 4.00 2.75; F 8.62 2.27 2.00; F 0.56 5.57 1.49"}}, {"copies": 18, "per_nm²": 16.1, "mean_of_all_copies_eV": {"rev-vdW-DF2": -3.7, "r²SCAN+rVV10": -3.93, "optB88-vdW": -3.8, "RPBE": -3.38}, "in_rev-vdW-DF2": {"copies_by_their_bonds": {"F to 1 Si": 11, "F to 1 Co and 1 Si": 7}, "bonds_to_the_slab_Å": {"F–Co": "2.08 to 2.15", "F–Si": "1.59 to 1.70"}, "to_the_nearest_other_copy_Å": "2.41 to 2.81", "mean_bader_charge_e": -0.83, "work_function_eV": 7.03, "largest_move_of_a_slab_atom_Å": 1.51, "the_last_copy_is_bonded": "F to 1 Si", "the_last_copy's_wavenumbers_cm-1": "162 249 683", "structure_Å": "F -2.14 8.46 2.69; F 0.15 6.80 1.72; F 4.63 4.25 1.12; F 2.04 3.15 1.66; F 8.61 2.63 2.08; F -2.14 5.54 2.19; F 3.64 8.86 2.16; F 6.51 4.22 2.71; F 7.11 6.80 1.81; F 5.95 8.91 0.99; F -0.05 1.32 2.01; F 2.62 5.96 1.93; F -0.83 3.71 0.95; F 4.73 6.82 0.97; F 5.97 2.26 1.16; F 2.51 0.31 1.14; F -0.77 9.87 1.13; F 7.19 0.19 2.02"}}, {"copies": 19, "per_nm²": 17.0, "mean_of_all_copies_eV": {"rev-vdW-DF2": -3.66, "r²SCAN+rVV10": -3.9, "optB88-vdW": -3.76, "RPBE": -3.33}, "in_rev-vdW-DF2": {"copies_by_their_bonds": {"F to 1 Si": 12, "F to 1 Co and 1 Si": 7}, "bonds_to_the_slab_Å": {"F–Co": "2.09 to 2.19", "F–Si": "1.59 to 1.66"}, "to_the_nearest_other_copy_Å": "2.31 to 2.63", "mean_bader_charge_e": -0.83, "work_function_eV": 7.05, "largest_move_of_a_slab_atom_Å": 1.53, "the_last_copy_is_bonded": "F to 1 Si", "the_last_copy's_wavenumbers_cm-1": "207 258 614", "structure_Å": "F -2.02 8.41 2.69; F 0.16 6.75 1.72; F 4.72 4.41 1.15; F 3.14 2.51 1.85; F 8.47 2.53 2.09; F -2.18 5.57 2.18; F 3.58 8.89 2.18; F 6.58 4.24 2.73; F 7.09 6.85 1.73; F 5.85 8.96 0.97; F -0.09 1.37 2.02; F 2.67 6.03 2.01; F -1.04 3.67 0.93; F 4.70 6.87 0.92; F 5.94 2.31 1.17; F 2.40 0.14 1.18; F 4.82 0.13 1.08; F 7.09 0.13 1.98; F 1.23 3.95 1.25"}}], "denser_layers": "With 20 copies PET-MAD's relaxations left no such layer: one of the slab's atoms left its site (32 starts). DFT didn't try that count. So the last row is where the search ended, and a real layer may saturate before or after it.", "unevenness": "In rev-vdW-DF2 these counts lie above patches of a thinner and a denser layer: 4 (0.48 eV a cell), 6 (0.49 eV a cell), 10 (0.22 eV a cell), 11 (0.45 eV a cell), 13 (0.46 eV a cell). Either the copies gather into islands, or the denser layer rebuilds the face, or the cell or the search missed a lower arrangement.", "whether_the_methods_agree_on_further_copies": {"margin_eV": 0.05, "on_each_member's_sign": {"agree": 3, "disagree": 0}, "on_each_pair's_order": {"agree": 3, "disagree": 0}}, "doubts": ["Some of these results are doubtful; see the notes after them."], "notes_on_the_results": {"doubts": ["With 9, 10, 11, 13, 15, 18, 19 in the cell, atoms of the slab move by up to 1.5 Å, which the listed structures don't show. So those energies include a lifting of atoms or a rebuilding of the face, which wasn't searched for itself. They can lie several eV a cell above the lowest, so no further copy's energy is listed between such a row and the next.", "With 9, 10, 11, 13 in the cell, the slab's top atoms have slid sideways together, by up to 0.8 Å. Whether a thicker slab would do so wasn't tested."]}, "run_times": ["a search for a fragment's layers with the learned potential PET-MAD (130 atoms): 5,249 s on 16 vCPUs (AMD EPYC).", "anneals by molecular dynamics, and relaxations with a learned potential, and not DFT, 10 runs (109 to 127 atoms): 47 to 118 s each on one shared H100.", "relaxations with a learned potential, and not DFT, 10 runs (109 to 127 atoms): 1 to 3 s each on one shared H100.", "rev-vdW-DF2 relaxation of a slab in our DFT code, 34 runs (108 to 127 atoms): 32 to 214 s each on 16 vCPUs (AMD EPYC, Intel Xeon).", "rev-vdW-DF2 single point on a slab in our DFT code, with a search for lower electronic states, 12 runs (108 to 127 atoms): 19 to 542 s each on 16 vCPUs (AMD EPYC, Intel Xeon).", "r²SCAN+rVV10 single point on a slab in our DFT code, with a search for lower electronic states, 11 runs (108 to 127 atoms): 115 to 316 s each on 16 vCPUs (AMD EPYC, Intel Xeon).", "optB88-vdW single point on a slab in our DFT code, with a search for lower electronic states, 11 runs (108 to 127 atoms): 45 to 117 s each on 16 vCPUs (AMD EPYC, Intel Xeon).", "RPBE single point on a slab in our DFT code, with a search for lower electronic states, 11 runs (108 to 127 atoms): 34 to 80 s each on 16 vCPUs (AMD EPYC).", "rev-vdW-DF2 force constants of an adsorbate by finite differences in our DFT code, 10 runs (109 to 127 atoms): 82 to 186 s each on 16 vCPUs (AMD EPYC)."]}